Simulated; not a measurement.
{"formula": "CdO2", "space_group": "Pa-3", "property": "Bader charges", "method": {"name": "r²SCAN, with Bader's analysis of the density", "program": "our DFT code", "known_error": "In our tests on over 100 crystals, our DFT code's and VASP's mean charges of an element differed by 0.01 e in the median, and by about 0.3 e at most, in perchlorates, where our DFT code's match a calculation with all the electrons."}, "notes": ["A Bader charge is not an oxidation state: in a salt it's usually smaller, and in an alloy it also counts how the atoms share the space.", "Our own script averages the atoms' charges, and gives any maximum of the density on a bond between two like atoms of a non-metal or metalloid to those atoms.", "The remaining notes are on the crystal's structure and ground state.", "The gap of an oxide of Zn, Cd, In or tetravalent Sn in r²SCAN is often half the real one."], "values": {"mean_charges_e": {"Cd": 1.36, "O": -0.68}, "mean_basin_volumes_Å3": {"Cd": 14.4, "O": 11.6}}, "structure": {"cell": {"a": 5.314}, "sites": [["Cd", "4a", 0, 0, 0], ["O", "8c", 0.4193, 0.4193, 0.4193]], "relaxed_in": "r²SCAN", "starting_structure": "a calculated one from the Materials Project"}, "ground_state": {"method": "r²SCAN", "program": "our DFT code", "energy_above_hull_meV_per_atom": 177, "magnetic_order": "none"}, "run_times": {"this_property": ["Our DFT code, r²SCAN single point with Bader charges (12 atoms, 250 k-points): 11 s on 4 vCPUs (AMD EPYC)."]}}